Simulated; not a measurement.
{"formula": "SrCaAuSi3", "space_group": "Fmmm", "property": "relaxed structure and formation energy", "method": {"name": "r²SCAN", "program": "our DFT code", "known_error": "On alloys and other crystals with few anions or none in our tests, it missed measured formation enthalpies by 0.05 eV per atom and volumes by 1.5% on average. Its competing phases and elements may have used any of our builds. Put on one zero, their energies agreed within 0.13 meV per atom in nine of ten, but about one magnetic run in fifty ended in another state."}, "notes": ["A learned potential took the relaxation's first steps, and DFT finished it. No distortion of lower symmetry was looked for, except any that an order of spins or orbitals brings, so the crystal may be unstable against one.", "The values with spin–orbit coupling rest on a further run, with no atom moved. All the others leave it out. In our tests on six compounds, our DFT code and VASP differed by 0.01 eV per atom on average in the coupling's effect on the formation energy.", "The hull is built from a list of measured and predicted phases of these elements, in the same method. Most of those were relaxed by a learned potential and then loosely by DFT, which in a few left the potential's cell as it was.", "In our tests the cohesive energies of 22 transition metals missed by 0.4 eV per atom on average, and a compound carries its elements' errors in proportion.", "The states at the Fermi level are averaged over about 0.1 eV.", "A label such as Si1 counts that element's sites, in the structure's order.", "The formation energy is relative to fcc Sr (ferromagnetic in r²SCAN, unlike the real metal; the moments lower that metal by about 8 meV per Sr atom), fcc Ca, fcc Au and diamond Si.", "Our list of phases has no other structure of this formula, so none was compared."], "values": {"formation_energy_eV_per_atom": -0.683, "energy_above_hull_meV_per_atom": 7, "cohesive_energy_eV_per_atom": 4.23, "band_gap_eV": 0.0, "states_at_fermi_level_per_eV_per_atom": 0.12, "unenhanced_sommerfeld_coefficient_mJ_per_K2_per_mol_of_atoms": 0.28, "density_g_per_cm3": 5.04, "volume_Å3_per_atom": 22.46, "magnetic_order": "none", "formation_energy_with_spin_orbit_eV_per_atom": -0.696, "band_gap_with_spin_orbit_eV": 0.0, "states_at_fermi_level_with_spin_orbit_per_eV_per_atom": 0.13, "dimensions_of_bonding": 3, "is_polar": false, "nearest_neighbours_Å": {"Si–Si": 2.35, "Au–Si": 2.4, "Sr–Si": 3.26, "Ca–Au": 3.29}, "neighbours": {"Sr": "10 Si (6 at 3.26 and 4 at 3.32 Å) and 2 Au at 3.31 Å", "Ca": "4 Au at 3.29 Å and 8 Si (4 at 3.30 and 4 at 3.31 Å)", "Au": "3 Si (1 at 2.40 and 2 at 2.44 Å), 4 Ca at 3.29 Å and 2 Sr at 3.31 Å", "Si1": "2 Si at 2.35 Å, 1 Au at 2.40 Å, 2 Sr at 3.26 Å and 4 Ca at 3.31 Å", "Si2": "2 Si at 2.35 and 2.37 Å, 1 Au at 2.44 Å, 4 Sr (2 at 3.26 and 2 at 3.32 Å) and 2 Ca at 3.30 Å"}, "lowest_mixture_of_other_formulas": [{"formula": "Ca2AuSi3", "space_group": "Fmmm", "share_of_atoms": 0.5, "formation_energy_eV_per_atom": -0.688, "structure_is_by_analogy": true}, {"formula": "Sr2AuSi3", "space_group": "Fmmm", "share_of_atoms": 0.5, "formation_energy_eV_per_atom": -0.692, "structure_is_from": "OQMD"}], "energy_above_that_mixture_meV_per_atom": 7}, "structure": {"cell": {"a": 8.293, "b": 9.061, "c": 14.347}, "sites": [["Sr", "8h", 0, 0.2491, 0], ["Ca", "8f", 0.25, 0.25, 0.25], ["Au", "8i", 0, 0, 0.3318], ["Si", "8i", 0, 0, 0.1642], ["Si", "16n", 0.2459, 0, 0.0827]], "relaxed_in": "r²SCAN", "before_relaxation": {"source": "a calculated one from the Open Quantum Materials Database", "space_group": "Fmmm", "cell": {"a": 8.34, "b": 9.034, "c": 14.438}, "sites": [["Sr", "8h", 0, 0.2487, 0], ["Ca", "8f", 0.25, 0.25, 0.25], ["Au", "8i", 0, 0, 0.332], ["Si", "8i", 0, 0, 0.1639], ["Si", "16n", 0.2451, 0, 0.0825]]}}, "notes_on_the_results": {"notes": ["No moments survive from a start with parallel spins.", "Its electrons could fill whole bands, but these overlap the next by at least 1.10 eV."]}, "run_times": {"relaxation_and_ground_state": ["The learned potential PET-MAD, first guess at the structure, which DFT may not use (12 atoms): 10 s on 4 vCPUs (AMD EPYC).", "Our DFT code, r²SCAN single point, 3 runs (12 atoms): from 11 s (147 k-points, light settings) to 20 s (147 k-points, spin-polarised, light settings) on 4 vCPUs (AMD EPYC), summing to 43 s.", "Our DFT code, r²SCAN single point (12 atoms, 360 k-points): 11 s on 16 vCPUs (AMD EPYC).", "Our DFT code, r²SCAN relaxation (12 atoms, 147 k-points, 5 steps): 7 s on 16 vCPUs (AMD EPYC).", "Our DFT code, r²SCAN single point with band energies (12 atoms, 189 k-points, bands at 160 k-points): 13 s on 16 vCPUs (AMD EPYC).", "Our DFT code, r²SCAN single point with density of states (12 atoms, 75 k-points, 600-point k-mesh for the density of states): 12 s on 16 vCPUs (AMD EPYC).", "Our DFT code, r²SCAN+SOC single point with density of states (12 atoms, 75 k-points, 600-point k-mesh for the density of states): 36 s on 16 vCPUs (AMD EPYC).", "Together these used 25 vCPU-minutes."]}}